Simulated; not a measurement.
{"formula": "HfMnGa", "space_group": "P6_3/mmc", "property": "Bader charges", "method": {"name": "r²SCAN, with Bader's analysis of the density", "program": "our DFT code", "known_error": "In our tests on over 100 crystals, our DFT code's and VASP's mean charges of an element differed by 0.01 e in the median, and by about 0.3 e at most, in perchlorates, where our DFT code's match a calculation with all the electrons."}, "notes": ["A Bader charge is not an oxidation state: in a salt it's usually smaller, and in an alloy it also counts how the atoms share the space.", "Our own script averages the atoms' charges, and gives any maximum of the density on a bond between two like atoms of a non-metal or metalloid to those atoms.", "Electrons between the atoms, as in an electride, count as an atom's unless the density has a maximum there.", "The values leave out spin–orbit coupling.", "The remaining notes are on the crystal's structure and ground state.", "r²SCAN can give a metal moments that are too large, or that the real one lacks, and can choose the wrong order.", "r²SCAN's large moments on Mn made several metals' volumes over 5% too large in our tests."], "caution": "The crystal's structure or ground state is in some doubt; see the notes after the results.", "structure": {"cell": {"a": 4.43, "c": 5.944}, "sites": [["Hf", "2a", 0, 0, 0], ["Mn", "2c", "1/3", "2/3", 0.25], ["Ga", "2d", "1/3", "2/3", 0.75]], "relaxed_in": "r²SCAN", "starting_structure": "a calculated one from the Alexandria database"}, "values": {"mean_charges_e": {"Hf": 1.18, "Mn": -0.15, "Ga": -1.02}, "mean_basin_volumes_Å3": {"Hf": 15.6, "Mn": 15.5, "Ga": 19.4}}, "ground_state": {"method": "r²SCAN", "program": "our DFT code", "energy_above_hull_meV_per_atom": 8, "magnetic_order": "antiferromagnetic"}, "notes_on_the_results": {"notes": ["The remaining notes are on the crystal's structure and ground state.", "In its magnetic order, a distortion strains the crystal by up to 0.4% and shifts atoms by up to 0.02 Å, which is averaged out in the structure that is given."]}, "run_times": {"this_property": ["Our DFT code, r²SCAN single point with Bader charges (12 atoms, 450 k-points, spin-polarised): 51 s on 16 vCPUs (Intel Xeon)."]}}